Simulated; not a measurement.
{"formula": "MgC2", "space_group": "P4_2/mnm", "property": "Bader charges", "method": {"name": "r²SCAN, with Bader's analysis of the density", "program": "our DFT code", "known_error": "In our tests on over 100 crystals, our DFT code's and VASP's mean charges of an element differed by 0.01 e in the median, and by about 0.3 e at most, in perchlorates, where our DFT code's match a calculation with all the electrons."}, "notes": ["A Bader charge is not an oxidation state: in a salt it's usually smaller, and in an alloy it also counts how the atoms share the space.", "Our own script averages the atoms' charges, and gives any maximum of the density on a bond between two like atoms of a non-metal or metalloid to those atoms.", "The remaining notes are on the crystal's structure and ground state.", "The gap in r²SCAN is typically 20 to 30% too narrow, by our tests."], "structure": {"cell": {"a": 3.936, "c": 4.935}, "sites": [["Mg", "2a", 0, 0, 0], ["C", "4f", 0.3882, 0.3882, 0]], "relaxed_in": "r²SCAN", "starting_structure": "a calculated one from the Materials Project"}, "values": {"mean_charges_e": {"Mg": 1.73, "C": -0.87}, "mean_basin_volumes_Å3": {"Mg": 5.7, "C": 16.3}}, "ground_state": {"method": "r²SCAN", "program": "our DFT code", "energy_above_hull_meV_per_atom": 310, "magnetic_order": "none"}, "run_times": {"this_property": ["Our DFT code, r²SCAN single point with Bader charges (6 atoms, 490 k-points): 5 s on 4 vCPUs (AMD EPYC)."]}}